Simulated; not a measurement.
{"formula": "B", "space_group": "Pnnm", "property": "infrared spectrum", "method": {"name": "r²SCAN, from the harmonic vibrations at Γ and the Born charges", "program": "dft", "known_error": "In our tests of r²SCAN on 200 measured infrared and Raman lines of 41 crystals, half of the frequencies were within 1.6% and nine in ten within 7%, soft ones worst, but no intensity was compared with a measurement."}, "notes": ["By symmetry, the optical modes are 12Ag + 12B1g + 9B2g + 9B3g, seen in Raman spectra alone; 8B1u + 11B2u + 11B3u, seen in infrared spectra alone; and 9Au, seen in neither.", "The remaining notes are on the crystal's structure and ground state.", "A real form can lie above another if it is made at high pressure or temperature. DFT can also misrank two forms, as r²SCAN puts rutile above anatase, and hcp Co above bcc.", "The gap in r²SCAN is typically 20 to 30% too narrow, by our tests."], "caution": "The crystal's structure or ground state is in some doubt; see the notes after the results.", "structure": {"cell": {"a": 5.031, "b": 5.6, "c": 6.935}, "sites": [["B", "4g", 0.1479, 0.2292, 0], ["B", "4g", 0.3302, 0.9807, 0], ["B", "4g", 0.3357, 0.4924, 0], ["B", "8h", 0.1531, 0.4072, 0.2081], ["B", "8h", 0.1606, 0.7192, 0.1253]], "relaxed_in": "r²SCAN", "starting_structure": "a calculated one from the Materials Project"}, "values": {"infrared_active_lines": 30, "strongest_line_cm-1": 309, "its_intensity_km_per_mol": 69.3, "total_intensity_km_per_mol": 166, "highest_polar_longitudinal_frequency_cm-1": 1103, "lines": [{"frequency_cm-1": 234, "symmetry": "B2g", "relative_intensity": null, "raman_active": true}, {"frequency_cm-1": 309, "symmetry": "B1u (∥ c)", "relative_intensity": 100, "raman_active": false}, {"frequency_cm-1": 478, "symmetry": "B2u (∥ b)", "relative_intensity": 13, "raman_active": false}, {"frequency_cm-1": 590, "symmetry": "B2u (∥ b)", "relative_intensity": 6, "raman_active": false}, {"frequency_cm-1": 763, "symmetry": "B1u (∥ c)", "relative_intensity": 23, "raman_active": false, "motion": "stretches B–B"}, {"frequency_cm-1": 784, "symmetry": "B1u (∥ c)", "relative_intensity": 10, "raman_active": false, "motion": "stretches B–B"}, {"frequency_cm-1": 798, "symmetry": "B2u (∥ b)", "relative_intensity": 21, "raman_active": false, "motion": "stretches B–B"}, {"frequency_cm-1": 860, "symmetry": "B3u (∥ a)", "relative_intensity": 7, "raman_active": false, "motion": "stretches B–B"}, {"frequency_cm-1": 879, "symmetry": "B1u (∥ c)", "relative_intensity": 22, "raman_active": false, "motion": "stretches B–B"}, {"frequency_cm-1": 1183, "symmetry": "Ag", "relative_intensity": null, "raman_active": true, "motion": "stretches B–B"}], "all_absorbing_lines_cm-1": [309, 311, 316, 474, 476, 478, 563, 590, 601, 604, 624, 633, 635, 674, 717, 760, 763, 784, 786, 798, 832, 860, 868, 877, 879, 927, 930, 946, 1095, 1102], "their_relative_intensities": [100, 3, 0, 2, 6, 13, 3, 6, 3, 0, 3, 0, 2, 0, 0, 1, 23, 10, 6, 21, 0, 7, 0, 3, 22, 1, 0, 1, 0, 2]}, "ground_state": {"method": "r²SCAN", "program": "dft", "energy_above_hull_meV_per_atom": 29, "magnetic_order": "none"}, "notes_on_the_results": {"notes": ["The lines are at their harmonic, transverse frequencies. Stability away from Γ wasn't calculated. Only some are described one by one, mostly the strongest. Intensities are areas, averaged over directions and for a mole of the formula as it's written. A relative one has the largest as 100, and is null where symmetry forbids the line. Brackets give the direction of the field that is absorbed. A line with no motion named may still stretch bonds.", "The remaining notes are on the crystal's structure and ground state.", "Another structure of this formula, a measured one (COD 9017847) in space group R-3m, lies 29 meV per atom below the crystal."]}, "run_times": {"this_property": ["r²SCAN DFPT Γ-point phonons, permittivity and Born charges with their ground state (28 atoms, 72 k-points, 288-point k-mesh for the field's response in a reduced basis): 1.9 min on 16 vCPUs (AMD EPYC)."]}}